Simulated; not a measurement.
{"formula": "BiNiSbO6", "space_group": "P4_2nm", "property": "refractive index and optical absorption", "method": {"name": "r²SCAN+U by independent particles, moved to HSE06's gap, without excitons, local fields, phonons or spin–orbit coupling", "program": "dft", "known_error": "We have no test on magnets, and in our tests on 54 other crystals with direct gaps over 1.2 eV, it missed the refractive index measured below the gap by 3% on average."}, "notes": ["HSE06 can hold up moments and open a false gap in a compound that is really a metal, as many with one d electron or a mixed valence are.", "The onsets share the error of HSE06's gap. In our tests on 44 magnetic insulators of 3d metals, HSE06 missed the measured gap, mostly an edge of absorption, by 0.7 eV on average, and was usually too wide.", "The remaining notes are on the crystal's structure and ground state.", "In our tests on oxides of divalent Mn or Ni, the gap in r²SCAN with a U was mostly too narrow, by up to 1.8 eV.", "r²SCAN+U can choose the wrong magnetic order, or give one to a crystal that really has none."], "caution": "Some of these results are doubtful; see the notes after them.", "values": {"refractive_index_at_long_wavelengths": 2.26, "electronic_permittivity": 5.11, "refractive_index_at_589_nm": 2.5, "refractive_index_at_589_nm_by_polarisation": {"across c": 2.51, "along c": 2.48}, "birefringence_at_long_wavelengths": 0.081, "birefringence_at_589_nm": 0.036, "abbe_number": null, "onset_of_direct_absorption_at_1_per_μm_eV": 1.99, "onset_above_band_gap_eV": 0.6, "onset_of_direct_absorption_at_10_per_μm_eV": 2.94, "direct_absorption_at_589_nm_per_μm": 1.5, "efficiency_of_an_ideal_solar_cell_0.5_μm_thick_by_direct_absorption_percent": 18.9}, "structure": {"cell": {"a": 4.747, "c": 9.491}, "sites": [["Bi", "2a", 0, 0, 0], ["Ni", "2a", 0, 0, 0.3317], ["Sb", "2a", 0, 0, 0.6653], ["O", "4c", 0.1871, 0.1871, 0.5035], ["O", "4c", 0.1943, 0.1943, 0.8246], ["O", "4c", 0.2021, 0.2021, 0.1684]], "relaxed_in": "r²SCAN+U (U = 2.4 eV on Ni)", "starting_structure": "a calculated one from the Alexandria database"}, "ground_state": {"method": "r²SCAN+U", "program": "dft", "energy_above_hull_meV_per_atom": 17, "magnetic_order": "antiferromagnetic"}, "notes_on_the_results": {"notes": ["Every transition is moved up by 0.76 eV, which makes the least direct gap 1.41 eV, as in HSE06. That is also its band gap, to within 0.02 eV.", "The transition across r²SCAN+U's least direct gap is forbidden or nearly so: its Kane energy 2|p|²/m is under 0.01 eV. The first transition at that point whose mean Kane energy is 1 eV or more lies 0.72 eV higher.", "Direct absorption that is under 1 per μm, but can still matter in a thick piece, begins at the least direct gap of 1.41 eV.", "Some polarisation reaches 1 per μm at 1.83 eV, and at 2.37 eV all of them do, a spread of 0.54 eV. By axis, it is first reached at 1.85 eV across c and 2.36 eV along c.", "Up to 8 eV, the mean ε₂, smoothed, has peaks of 3.2 at 3.4 eV and 3.3 at 6.2 eV.", "Light of 589 nm lies above the direct gap, so the index there is the real part of a complex one, which we haven't tested and which can change fast with the wavelength. The mean index rises by 0.1163 from 656 to 486 nm, for an Abbe number of 12.9, which doesn't count, since the crystal absorbs at or near those wavelengths.", "Sunlight (AM1.5G) offers 33.4 mA/cm² above the band gap of 1.39 eV, of which a film 500 nm thick on a mirror, with no reflection at its front, absorbs 19.1. With only the radiative loss of a perfect absorber with that gap, a film's efficiency would be 18.9%. That is as uncertain as the absorption near the edge.", "The shift exceeds the gap that it corrects, so the strength of the absorption near the edge is uncertain. Where that absorption is strong, the index is uncertain too, even at long wavelengths. In a magnet one shift for all transitions is crude, and those within an ion's own shell, which colour many such crystals, are missing. If p, d or f levels of Bi and Sb form a band edge, spin–orbit coupling mixes them, which can brighten a weak or forbidden transition, though not one that parity forbids, and can shrink the spread between polarisations.", "The remaining notes are on the crystal's structure and ground state.", "The ground state's band edges weren't searched for again with spin–orbit coupling, so its gap with that may be too wide."]}, "run_times": {"this_property": ["HSE06 single point with band energies (36 atoms, 45 k-points, bands at 8 k-points, spin-polarised): 7.4 min on 32 vCPUs (AMD EPYC).", "r²SCAN+U single point with independent-particle optics, 2 runs (36 atoms, 96 k-points, spin-polarised): 3.0 min (1 k-point for the optics, 65 empty bands) and 52 min (117 empty bands) on 16 vCPUs (AMD EPYC).", "Together these used 19 vCPU-hours."]}}